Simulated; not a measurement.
{"material": "amorphous Al₆₃Si₃₇ oxynitride with 20% N", "family": "silicate, aluminate and oxynitride glasses", "design": {"Al": 63, "Mg": 0, "Sr": 0, "La": 0, "Y": 0, "Sc": 0, "Ta": 0, "Ti": 0, "nitrogen": 20}, "nominal_atomic_percent": {"Al": 24.88, "Si": 14.61, "O": 48.4, "N": 12.1}, "method": "A learned potential (a NEP fitted to r²SCAN) cooled 16 melts of about 400 atoms from 3630 K at 7 K/ps in LAMMPS. Anions were kept from pairing in the melts, and any percentage of N in the name is of the anions. The densities and neighbours are the potential's, at 300 K, over the 16 that stayed amorphous. The mean coordination counts the anions around a cation, which lie within 2.4 Å of Al and 2.1 Å of Si, or 0.1 Å more for nitrogen. The neighbours are counted in the same way. The rest are means over small cells, which the potential quenched faster. r²SCAN in the DFT code relaxed the atoms without spin, in a cell whose volume the potential had set, and HSE06 was run on the result. A gap lies between a cell's highest filled and lowest empty levels at Γ, so tail and defect states count. The formation energy is from the elements' crystals and O₂ and N₂ molecules, with no correction. The quench is many orders of magnitude faster than any real melt's, and the glass has no hydrogen or pores, so a deposited film may be denser or lighter. This composition may crystallise, unmix or lose nitrogen when it is really melted.", "check_against_measurements": {"summary": "This method's density was compared with 56 measurements on bulk silicate, aluminate and oxynitride glasses, of which 23 were new after the potential's last refit. It was 4% low on average and 11% low at worst, in the only glass with Ta, and a change between two glasses was off by 3.7% (root mean square). Only one glass had Ti, and every one with nitrogen also had Mg, Sr, Sc, Y or La. The number density is the same quantity over the known mean mass, so it has the same errors. No deposited film was compared, and nor was any gap, formation energy or coordination number.", "properties": {"density": {"bar": "met", "least_change_taken_as_resolved": "8%"}, "number density": {"bar": "met", "least_change_taken_as_resolved": "8%"}}}, "density_g_per_cm3": {"mean": 2.801, "standard_error": 0.011}, "atoms_per_nm3": {"mean": 83.276, "standard_error": 0.333}, "mean_coordination": {"mean": 4.215, "standard_error": 0.008}, "formation_energy_ev_per_atom": {"mean": -2.606, "standard_error": 0.007}, "r2scan_gap_ev": {"mean": 3.622, "standard_error": 0.097}, "hse06_gap_ev": {"mean": 4.552, "standard_error": 0.102}, "each_glass_density_g_per_cm3": [2.745, 2.756, 2.835, 2.843, 2.824, 2.84, 2.838, 2.821, 2.796, 2.713, 2.77, 2.844, 2.82, 2.842, 2.805, 2.728], "neighbours": {"Al": {"O": {"number": 3.522, "distance_angstrom": 1.829}, "N": {"number": 0.815, "distance_angstrom": 1.9}}, "Si": {"O": {"number": 2.679, "distance_angstrom": 1.647}, "N": {"number": 1.328, "distance_angstrom": 1.721}}}, "small_cells": {"asked": 6, "relaxed": 6, "with_hse06": 6, "whose_relaxation_ended_early": 0, "with_crystalline_order": 0}, "run_times": ["a learned potential's quench at 7 K/ps in LAMMPS, 4 melts to a run, 4 runs (400 atoms): 3,521 to 3,557 s each on 4 vCPUs (Intel Xeon).", "a learned potential's quench of 6 small cells in LAMMPS (81 atoms): 192 s on 4 vCPUs (AMD EPYC).", "r²SCAN relaxation, 6 runs (76 to 81 atoms): 13 to 38 s each on 16 vCPUs (AMD EPYC).", "r²SCAN single point, 6 runs (76 to 81 atoms): 5 to 15 s each on 16 vCPUs (AMD EPYC, Intel Xeon).", "HSE06 single point, 6 runs (76 to 81 atoms): 10 to 26 s each on 16 vCPUs (AMD EPYC, Intel Xeon)."]}